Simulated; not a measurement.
{"formula": "YMg2", "space_group": "P6_3/mmc", "property": "pair of antisites", "of": {"defect": "Mg and Y on each other's sites", "charge": 0}, "method": {"name": "r²SCAN supercell, relaxed in a fixed cell", "program": "our DFT code", "known_error": "It wasn't checked against measurement; in our tests larger cells changed it by up to 0.52 eV, and may change it by more where the two atoms aren't neighbours or leave their sites."}, "notes": ["Two nearby atoms of unlike elements, from among Mg and Y, were exchanged in a supercell of 48 atoms that repeats every 9.9 Å, and all atoms were relaxed in the fixed cell.", "An element's sites are numbered in the order in which the structure lists them."], "structure": {"cell": {"a": 6.051, "c": 9.866}, "sites": [["Y", "4f", "1/3", "2/3", 0.0652], ["Mg", "2a", 0, 0, 0], ["Mg", "6h", 0.8291, 0.6582, 0.25]], "relaxed_in": "r²SCAN", "starting_structure": "a measured one from the Crystallography Open Database"}, "values": {"energy_to_exchange_two_nearby_atoms_eV": 0.82}, "ground_state": {"method": "r²SCAN", "program": "our DFT code", "energy_above_hull_meV_per_atom": 0, "magnetic_order": "none"}, "repeats": [{"of": "a swap", "report": ["Swap, by VASP in r²SCAN, with the atoms where our DFT code left them: 0.83 eV.", "It ran on the relaxation's k-points, where it gave 0.79 eV, and takes the first calculation's correction for finer ones. Its own bands weren't checked for crowding by electrons or holes.", "The repeat keeps the first calculation's atoms and supercell, so it doesn't show whether a lower form was missed, or test the supercell's size."]}], "notes_on_the_results": {"notes": ["The cheapest pair is Mg1–Y (3.55 Å), whose exchange takes 0.82 eV.", "The mean distance to the atoms that were nearest to each site goes from 3.05 to 3.14 Å with Y on Mg1's site (6 Mg) and from 3.58 to 3.59 Å with Mg on Y's site (5 Y and 11 Mg, which end at 3.51 to 3.69 Å).", "A learned potential (PET-OMat) gave DFT its first guesses, and found no other low minimum by pushing the atoms around this pair, leaving aside any in which it goes back. Also relaxed: Mg2–Y (3.53 Å), 0.07 eV higher; Mg2–Y (3.55 Å), 0.12 eV higher."]}, "run_times": {"this_property": ["The learned potential PET-OMat, relaxations of a supercell with an antisite pair (48 atoms, 3 defect positions): 28 s on 16 vCPUs (AMD EPYC).", "Our DFT code, r²SCAN relaxation in a fixed cell, 4 runs (48 atoms, 3×3×3 k-mesh): from 41 s to 2.0 min (both of those: 4 steps) on 16 vCPUs (Intel Xeon), summing to 4.8 min.", "Our DFT code, r²SCAN single point, 2 runs (12 atoms): 11 s (108 k-points) and 29 s (600 k-points) on 4 vCPUs (Intel Xeon).", "Our DFT code, r²SCAN single point, 3 runs (48 atoms, 150 k-points): 2.1 to 5.6 min each on 16 vCPUs (Intel Xeon), summing to 11 min.", "Together these used 4.3 vCPU-hours.", "Its runs, timed or not, include those on the perfect crystal."]}}